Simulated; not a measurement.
{"formula": "Ca(SCN)2", "space_group": "C2/c", "property": "point defect", "of": {"defect": "S on N's site"}, "method": {"name": "r²SCAN supercell at one k-point, searched from several starting structures in PBEsol, corrected for its size, and set against HSE06's band edges", "program": "VASP 6.6.1, with our DFT code for the band edges and the permittivity, and pydefect 0.10.1 for the correction"}, "notes": ["Charges from +1 to −3 were calculated, in a supercell of 56 atoms whose images lie 10.1 Å apart. There, at one mean-value k-point, away from Γ, VASP relaxed 17 defect structures with PBEsol, and then, with r²SCAN, the best at each charge that the defect held. A relaxation stops, often at its first step in the second functional, once it is predicted to gain under 4 meV more in the first or 8 meV in the second, and that gain is counted. One that runs out of steps may have up to 50 meV left. The size correction (after Kumagai and Oba) uses a static permittivity of 5.7 to 8.6 by axis.", "The remaining notes are on the crystal's structure and ground state.", "The gap in r²SCAN is typically 20 to 30% too narrow, by our tests."], "caution": "Some of these results are doubtful; see the notes after them.", "values": {"host_band_gap_eV": 4.6, "stable_charges": [1, 0, -1, -2, -3], "transition_levels": [{"charges": "+1/0", "above_valence_band_eV": 2.25, "below_conduction_band_eV": 2.34}, {"charges": "0/-1", "above_valence_band_eV": 2.47, "below_conduction_band_eV": 2.12}, {"charges": "-1/-2", "above_valence_band_eV": 3.2, "below_conduction_band_eV": 1.39}, {"charges": "-2/-3", "above_valence_band_eV": 4.53, "below_conduction_band_eV": 0.07}], "formation_energy_with_fermi_level_at_valence_band_top_eV": {"+1": -0.01, "0": 2.24, "-1": 4.72, "-2": 7.92, "-3": 12.45}, "formation_energy_with_fermi_level_in_mid_gap_eV": 2.24, "growth_for_these_energies": {"chemical_potentials_from_elements_at_0_K_eV": {"S": 0.0, "N": 0.0}, "in_equilibrium_with": ["the phases into which the crystal would decompose, in its place", "elemental S"]}, "unpaired_electrons": {"+1": 0, "0": 1, "-1": 0, "-2": 1, "-3": 0}, "capture_of_a_carrier": {"charge_before": 1, "captures": "electron", "zero_phonon_line_eV": 2.34, "relaxation_energy_eV": 0.82, "mean_phonon_energy_meV": 41, "huang_rhys_factor": 19.8, "classical_barrier_to_nonradiative_capture_eV": 0.72, "emission_peak_if_radiative_eV": 1.53, "emission_width_at_300_K_eV": 0.53}}, "structure": {"cell": {"a": 9.754, "b": 6.404, "c": 7.761, "beta": 90.29}, "sites": [["Ca", "4e", 0, 0.0883, 0.25], ["C", "8f", 0.1162, 0.3599, 0.8979], ["N", "8f", 0.0566, 0.2128, 0.95], ["S", "8f", 0.2006, 0.4426, 0.3233]], "relaxed_in": "r²SCAN", "starting_structure": "a measured one from the Crystallography Open Database"}, "ground_state": {"method": "r²SCAN", "program": "our DFT code", "energy_above_hull_meV_per_atom": 193, "magnetic_order": "none"}, "notes_on_the_results": {"notes": ["Aligned by the mean electrostatic potential, HSE06's valence-band top lies 0.38 eV below r²SCAN's, and its conduction-band bottom 0.37 eV above r²SCAN's, whose gap is 3.84 eV with the supercell's settings. Unless it is said below, a deep level stays put while those edges move, so its depth changes by that edge's shift.", "At a charge of +1, it has 1 C at 1.54 Å, where N had 1 C at 1.18 Å, and lies 0.3 Å off the site. At a charge of 0, with one unpaired electron and 57% of the atoms' spin on one C, it has 1 C at 1.61 Å, where N had 1 C at 1.18 Å, and lies 0.3 Å off the site. At a charge of −1, it has 1 C at 1.68 Å, where N had 1 C at 1.18 Å, and lies 0.4 Å off the site, and 2 C atoms have moved 0.9 to 1.0 Å off their sites. At a charge of −2, with one unpaired electron and 70% of the atoms' spin on one C and one N, it has 1 C at 1.71 Å, where N had 1 C at 1.18 Å, and 2 C atoms have moved 0.9 to 1.0 Å off their sites. At a charge of −3, it has 1 C at 1.74 Å, where N had 1 C at 1.18 Å, and 2 C atoms have moved 0.9 to 1.1 Å off their sites.", "By these energies the crystal can't form from N₂ at 1000 K and 1 bar (−1.03 eV for N), so, of the growths that its competing phases allow, the one that needs the least of that gas is taken, whether or not it is the best. These energies put the crystal 188 meV per atom above its competing phases of other formulas, so it is taken as level with them, which narrows the chemical potentials' range or fixes them.", "At a charge of +1 the defect can capture an electron from the conduction-band bottom, which frees 2.34 eV. The atoms then move, by 2.9 amu^½ Å in mass-weighted distance, and give 0.82 eV to phonons, so the emission peaks at 1.53 eV. Of that relaxation, 0.27 eV is the correction for the cell's size, mostly for the ions' polarisation beyond it. The motion and its forces are only those within the cell. By the forces that set off that motion, the phonons' mean energy is 41 meV, and so the Huang–Rhys factor is 20. That makes the band 0.43 eV wide at half its height in the cold, and 0.53 eV at 300 K. The two states' parabolas cross 0.72 eV up, which is the classical barrier to capture without light. Any error in HSE06's gap passes into these energies. Stiff modes rule the phonons' mean energy, so the Huang–Rhys factor is a lower bound. The electron is taken from its band's edge, though by this method it first traps itself in this crystal, by 0.67 eV, which would lower the zero-phonon line by as much. In our tests in GaN, this method's emission peaks were 0.15 to 0.9 eV too low.", "That near the conduction-band bottom, and at so high a charge, (−2/−3) may not lie in the gap at all, given the error of the correction for the cell's size.", "With the Fermi level less than 0.01 eV above the valence-band top, or less than 0.64 eV below the conduction-band bottom, its energy is below zero, so it would form until it had pushed the Fermi level back. No growth is in equilibrium with so unstable a crystal. Its own atoms' chemical potentials are on average 0.19 eV higher than those that are used, and one element's may be many times that, which would shift the formation energies, but not the levels. The supercell's shape and volume were held, and the strain around this S reaches its images, so the formation energies may be too high or too low.", "The size correction reaches 1.9 eV, so the energy at a charge of −3 is less sure. The level (−2/−3) lies inside r²SCAN's own conduction band, and would leave the gap if it moved with that edge to HSE06's. By this method, the last electron at a charge of −3 is bound hardly more deeply, if at all, than one that traps itself in the perfect crystal, which gains 0.67 eV with its self-interaction avoided. So it may belong or pass to the host, and that charge may not be stable. The charge 0 is stable by only 0.11 eV, which is within this method's error, so it may not be stable at all. Only the nearest neighbours are listed, so longer bonds may be left out. HSE06 often makes so wide a gap too narrow, by a few tenths of an eV or, in the widest, by over 2 eV, so levels may lie further from one edge or both than is given, and one just inside the true gap may be missed. The edges' error also passes into the formation energies of charged states, and of those with a shallow or localised carrier."], "on_the_method": {"known_error": "This sort of defect wasn't checked systematically, but donors' levels deeper than 0.1 eV were 0.4 eV from measured ones on average, and anion vacancies' 0.6 eV; formation energies were 0.5 eV off for Schottky and Frenkel pairs, nearly all in halides, and a like calculation of neutral oxygen vacancies was 0.8 eV off."}}, "run_times": {"this_property": ["Our DFT code, r²SCAN single point (14 atoms, 48 k-points): 9 s on 4 vCPUs (Intel Xeon Platinum 8488C).", "Our DFT code, HSE06 single point with band energies (14 atoms, 24 k-points, bands at 7 k-points): 73 s on 16 vCPUs (AMD EPYC).", "Our DFT code, r²SCAN single point with band energies (14 atoms, 75 k-points, bands at 4 k-points): 12 s on 4 vCPUs (AMD EPYC).", "Our DFT code, r²SCAN DFPT Γ-point phonons, permittivity and Born charges with their ground state (14 atoms, 48 k-points, further k-points of its own for the field's response): 26 s on 16 vCPUs (AMD EPYC).", "pydefect, finite-size charge corrections, 19 runs: 2 to 4 s each on 4 vCPUs, summing to 46 s.", "Its runs, timed or not, include those on the perfect crystal, and any on an element, but not those behind its hull of competing phases."]}}